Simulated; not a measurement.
{"formula": "Tl2AgSbCl6", "space_group": "P2_1/c", "property": "orbital make-up of the electronic states", "method": {"name": "r²SCAN+rVV10, with Löwdin's projections of the states", "program": "our DFT code", "known_error": "In our tests on 61 crystals, our DFT code and VASP agreed within 0.05 eV on a centre and 1 point on a share nine times in ten, but another choice of orbitals often changes a share by 10 to 60% of itself, and typically moves a centre by 0.1 eV, or by 0.3 for an early metal's d and 0.7 for a metal's p."}, "notes": ["Our DFT code projects the states on free atoms' orbitals, made orthogonal by Löwdin's method, and our own script averages over energy, so counts and shares are approximate.", "A shell's centre is the mean energy of the middle 80% of its filled states, over all its element's atoms, and its marks are the means around their 10% and 90% points. Its count includes its share of the bonds, so a formally empty shell has one too.", "Energies are from the valence-band top, and states are counted down to −12 eV, or −17 for Tl 6s, Tl 6p, Sb 5s, Sb 5p and Cl 3p. A shell may have gaps between its marks, so its centre is a mean and needn't be a level. Weight in a distant band can pull a mark far out, and the centre too.", "The shares of the highest filled and the lowest empty state are means over any states that are degenerate with them. Those within 0.3 eV can differ, since a flatter band nearby can outweigh that state.", "The rest of the states lies in shells that aren't named, such as most elements' outer s, or in no orbital, as between the atoms. Most metals' empty p shells aren't projected on, so their neighbours' counts and shares take in part of that weight.", "These states are calculated without spin–orbit coupling, which would split Sb 5p and Tl 6p.", "The remaining notes are on the crystal's structure and ground state.", "r²SCAN+rVV10 puts Cu's and Ag's filled d levels too high, so such a compound's gap is typically 1 to 2 eV too narrow, and can close.", "With spin–orbit coupling a gap in r²SCAN+rVV10 is usually too narrow, so it needn't be nearer the real one than the gap without."], "values": {"filled_shells": {"Tl 6s": {"electrons_per_atom": 2.0, "centre_eV": -4.11, "lower_mark_eV": -5.6, "upper_mark_eV": -1.6}, "Tl 6p": {"electrons_per_atom": 0.7, "centre_eV": null, "lower_mark_eV": null, "upper_mark_eV": -2.4}, "Ag 4d": {"electrons_per_atom": 9.9, "centre_eV": -2.57, "lower_mark_eV": -4.2, "upper_mark_eV": -1.2}, "Sb 5s": {"electrons_per_atom": 2.0, "centre_eV": -7.87, "lower_mark_eV": -12.5, "upper_mark_eV": -0.9}, "Sb 5p": {"electrons_per_atom": 1.9, "centre_eV": null, "lower_mark_eV": null, "upper_mark_eV": -2.6}, "Cl 3p": {"electrons_per_atom": 5.5, "centre_eV": -3.22, "lower_mark_eV": -5.2, "upper_mark_eV": -1.6}}, "shares_within_0.3_eV_of_the_valence_band_top_percent": {"Cl 3p": 57, "Ag 4d": 25, "Sb 5s": 15, "Sb 5p": 1, "the rest": 2}, "shares_within_0.3_eV_of_the_conduction_band_bottom_percent": {"Sb 5p": 47, "Cl 3p": 14, "Tl 6p": 6, "the rest": 33}, "shares_of_the_highest_filled_state_percent": {"Cl 3p": 58, "Ag 4d": 26, "Sb 5s": 15, "the rest": 1}, "shares_of_the_lowest_empty_state_percent": {"Sb 5p": 47, "Cl 3p": 12, "Tl 6p": 5, "the rest": 36}}, "structure": {"cell": {"a": 7.023, "b": 7.551, "c": 12.471, "beta": 123.34}, "sites": [["Tl", "4e", 0.2218, 0.0773, 0.7504], ["Ag", "2a", 0, 0, 0], ["Sb", "2d", 0.5, 0, 0.5], ["Cl", "4e", 0.1488, 0.1907, 0.4604], ["Cl", "4e", 0.2773, 0.6982, 0.4631], ["Cl", "4e", 0.333, 0.0093, 0.2507]], "relaxed_in": "r²SCAN+rVV10", "starting_structure": "a calculated one from the Open Quantum Materials Database"}, "ground_state": {"method": "r²SCAN+rVV10", "program": "our DFT code", "energy_above_hull_meV_per_atom": 11, "magnetic_order": "none"}, "notes_on_the_results": {"notes": ["Part of Tl 6p lies far down, among the s bands, which pull its lower mark down to −15.7 eV, and can pull its centre too, which comes out at −6.07 eV, so neither is given as a value.", "Part of Sb 5p lies far down, among the s bands, which pull its lower mark down to −15.5 eV, and can pull its centre too, which comes out at −6.13 eV, so neither is given as a value."]}, "run_times": {"this_property": ["Our DFT code, r²SCAN+rVV10 single point with density of states (20 atoms, 48 k-points, 384-point k-mesh for the density of states): 87 s on 16 vCPUs (Intel Xeon)."]}}